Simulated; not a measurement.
{"material": "Si₀.₆₂₅Ge₀.₃₇₅/Si₀.₈₇₅Ge₀.₁₂₅ on Si(001)", "family": "junctions of silicon, germanium and tin", "design": {"substrate": "Si", "face": "001", "first": "Si0.625Ge0.375", "second": "Si0.875Ge0.125"}, "junction": "Si₀.₆₂₅Ge₀.₃₇₅/Si₀.₈₇₅Ge₀.₁₂₅ on Si(001)", "substrate": "Si", "face": "001", "method": "VASP. Each layer is strained to the substrate's lattice and relaxed in r²SCAN+rVV10. Its band edges are HSE06's, plus the shift that spin–orbit coupling gives the valence edge in r²SCAN. A superlattice of the two, relaxed in r²SCAN, lines them up. An alloy's conduction edge is the centre of its lowest unfolded valley. Its valence edge comes from the centre of its cell's three top levels, split again by the standard three-band formula, with its parents' calculated splitting under this strain and the cell's own strength of spin–orbit coupling.", "check_against_measurements": {"summary": "Against 19 measured junctions on (001), the barrier for holes missed by 0.10 eV on average, which passed narrowly. Most were measured by only one laboratory each, 17 have pure silicon as one side, and only three differ in tin, by up to 10%. The four barriers for electrons all join silicon to alloys with at most 35% germanium, so those in germanium-rich or tin alloys are unchecked, as are junctions of germanium with its tin alloys, the (110) face and the gaps.", "properties": {"barrier for holes": {"bar": "met", "least_change_taken_as_resolved": "0.2 eV"}, "barrier for electrons": {"bar": "missed, with only four measured junctions against the six needed, though those were 0.05 eV off on average", "least_change_taken_as_resolved": "0.2 eV"}}}, "limits": "The atoms are at rest and the interfaces abrupt. Each layer is taken as coherent and uniform, whether or not it could be grown so. This method's gaps are mostly too small, by up to about 0.3 eV in cubic III–V compounds, 0.5 in cubic II–VI ones and 0.9 in ZnO, so it can close a narrow gap that is really open. Against the centre of the top levels in cells of 256 atoms, in r²SCAN without spin–orbit coupling, an alloy's valence edge was mostly within 0.04 eV, but up to 0.12 too low in alloys of very unlike anions, whose highest, partly localised level lay up to 0.18 above it. The small cell also mixes the valleys, so the conduction edge can lie 0.3 eV above the cell's lowest level, and is then uncertain by about 0.1.", "definition": "A barrier is the step in energy that a carrier meets in passing from the first layer into the second, as the mean of the superlattice's two interfaces. For electrons it is the second layer's conduction edge less the first's, and for holes the first layer's valence edge less the second's.", "barriers_eV": {"HSE06": {"electrons": -0.093, "holes": 0.237}, "HSE06 with spin–orbit coupling": {"electrons": -0.093, "holes": 0.259}}, "alignment_as_calculated": "of type II, with electrons in the second layer and holes in the first, whose edges lie 0.76 eV apart, though its smaller barrier is near enough to zero for the method's error to change the type", "first_layer": {"material": "Si0.625Ge0.375", "cell": "one special quasirandom structure of 32 atoms", "unstrained_a_by_Vegards_law_A": 5.514, "mean_strain_in_plane_percent": -1.49, "strain_along_growth_axis_percent": 0.84, "mean_tensile_stress_in_plane_GPa": -2.4, "mean_bond_lengths_A": {"Ge–Ge": 2.42, "Si–Ge": 2.379, "Si–Si": 2.345}, "band_gap_eV": {"HSE06": 0.906, "HSE06 with spin–orbit coupling": 0.856}, "HSE06_valleys_above_conduction_edge_eV": {"Δ": [0.0, 0.0, 0.19], "X": [0.15, 0.13, 0.27], "L": [0.74, 0.75, 0.74, 0.75], "Γ": [2.08]}, "splitting_of_top_two_valence_bands_from_its_parents_under_this_strain_eV": 0.073, "small_cells_own_highest_level_above_the_valence_edge_eV": -0.003, "structure_before_relaxing": {"cell_A": [[7.682, 0.0, 0.0], [0.0, 7.682, 0.0], [0.0, 0.0, 11.184]], "symbols": ["Si", "Si", "Si", "Si", "Si", "Si", "Si", "Ge", "Si", "Si", "Si", "Si", "Si", "Si", "Ge", "Ge", "Ge", "Si", "Si", "Si", "Ge", "Si", "Ge", "Ge", "Ge", "Ge", "Ge", "Si", "Ge", "Ge", "Si", "Si"], "positions_A": [[0.0, 0.0, 0.699], [1.92, 0.0, 2.097], [1.92, 1.92, 3.495], [0.0, 1.92, 4.893], [0.0, 0.0, 6.291], [1.92, 0.0, 7.689], [1.92, 1.92, 9.087], [0.0, 1.92, 10.485], [0.0, 3.841, 0.699], [1.92, 3.841, 2.097], [1.92, 5.762, 3.495], [0.0, 5.762, 4.893], [0.0, 3.841, 6.291], [1.92, 3.841, 7.689], [1.92, 5.762, 9.087], [0.0, 5.762, 10.485], [3.841, 0.0, 0.699], [5.762, 0.0, 2.097], [5.762, 1.92, 3.495], [3.841, 1.92, 4.893], [3.841, 0.0, 6.291], [5.762, 0.0, 7.689], [5.762, 1.92, 9.087], [3.841, 1.92, 10.485], [3.841, 3.841, 0.699], [5.762, 3.841, 2.097], [5.762, 5.762, 3.495], [3.841, 5.762, 4.893], [3.841, 3.841, 6.291], [5.762, 3.841, 7.689], [5.762, 5.762, 9.087], [3.841, 5.762, 10.485]]}, "structure_after_relaxing": {"cell_A": [[7.682, 0.0, 0.0], [0.0, 7.682, 0.0], [0.0, 0.0, 11.121]], "symbols": ["Si", "Si", "Si", "Si", "Si", "Si", "Si", "Ge", "Si", "Si", "Si", "Si", "Si", "Si", "Ge", "Ge", "Ge", "Si", "Si", "Si", "Ge", "Si", "Ge", "Ge", "Ge", "Ge", "Ge", "Si", "Ge", "Ge", "Si", "Si"], "positions_A": [[0.009, 0.004, 0.747], [1.897, -0.006, 2.121], [1.91, 1.916, 3.475], [0.004, 1.912, 4.871], [0.007, -0.002, 6.251], [1.895, 0.022, 7.629], [1.903, 1.916, 8.988], [0.039, 1.915, 10.455], [0.029, 3.839, 0.722], [1.897, 3.848, 2.121], [1.906, 5.766, 3.481], [0.036, 5.767, 4.891], [0.026, 3.84, 6.225], [1.894, 3.817, 7.628], [1.93, 5.765, 9.01], [-0.017, 5.769, 10.461], [3.835, -0.021, 0.726], [5.787, 0.024, 2.102], [5.772, 1.896, 3.501], [3.838, 1.91, 4.82], [3.834, 0.003, 6.246], [5.786, -0.028, 7.626], [5.778, 1.896, 9.016], [3.804, 1.914, 10.397], [3.811, 3.865, 0.697], [5.786, 3.815, 2.1], [5.775, 5.787, 3.508], [3.806, 5.769, 4.841], [3.811, 3.836, 6.216], [5.786, 3.872, 7.624], [5.753, 5.787, 9.038], [3.857, 5.772, 10.404]]}}, "second_layer": {"material": "Si0.875Ge0.125", "cell": "one special quasirandom structure of 32 atoms", "unstrained_a_by_Vegards_law_A": 5.459, "mean_strain_in_plane_percent": -0.49, "strain_along_growth_axis_percent": 0.29, "mean_tensile_stress_in_plane_GPa": -0.7, "mean_bond_lengths_A": {"Ge–Ge": 2.422, "Si–Ge": 2.383, "Si–Si": 2.35}, "band_gap_eV": {"HSE06": 1.05, "HSE06 with spin–orbit coupling": 1.022}, "HSE06_valleys_above_conduction_edge_eV": {"Δ": [0.0, 0.0, 0.07], "X": [0.08, 0.12, 0.16], "L": [0.98, 0.98, 0.99, 0.98], "Γ": [2.13]}, "splitting_of_top_two_valence_bands_from_its_parents_under_this_strain_eV": 0.032, "small_cells_own_highest_level_above_the_valence_edge_eV": -0.001, "structure_before_relaxing": {"cell_A": [[7.682, 0.0, 0.0], [0.0, 7.682, 0.0], [0.0, 0.0, 10.969]], "symbols": ["Si", "Si", "Si", "Si", "Si", "Si", "Si", "Si", "Si", "Si", "Si", "Si", "Si", "Si", "Si", "Si", "Si", "Si", "Si", "Ge", "Si", "Ge", "Si", "Ge", "Si", "Si", "Si", "Si", "Si", "Si", "Ge", "Si"], "positions_A": [[0.0, 0.0, 0.686], [1.92, 0.0, 2.057], [1.92, 1.92, 3.428], [0.0, 1.92, 4.799], [0.0, 0.0, 6.17], [1.92, 0.0, 7.541], [1.92, 1.92, 8.912], [0.0, 1.92, 10.283], [0.0, 3.841, 0.686], [1.92, 3.841, 2.057], [1.92, 5.762, 3.428], [0.0, 5.762, 4.799], [0.0, 3.841, 6.17], [1.92, 3.841, 7.541], [1.92, 5.762, 8.912], [0.0, 5.762, 10.283], [3.841, 0.0, 0.686], [5.762, 0.0, 2.057], [5.762, 1.92, 3.428], [3.841, 1.92, 4.799], [3.841, 0.0, 6.17], [5.762, 0.0, 7.541], [5.762, 1.92, 8.912], [3.841, 1.92, 10.283], [3.841, 3.841, 0.686], [5.762, 3.841, 2.057], [5.762, 5.762, 3.428], [3.841, 5.762, 4.799], [3.841, 3.841, 6.17], [5.762, 3.841, 7.541], [5.762, 5.762, 8.912], [3.841, 5.762, 10.283]]}, "structure_after_relaxing": {"cell_A": [[7.682, 0.0, 0.0], [0.0, 7.682, 0.0], [0.0, 0.0, 10.95]], "symbols": ["Si", "Si", "Si", "Si", "Si", "Si", "Si", "Si", "Si", "Si", "Si", "Si", "Si", "Si", "Si", "Si", "Si", "Si", "Si", "Ge", "Si", "Ge", "Si", "Ge", "Si", "Si", "Si", "Si", "Si", "Si", "Ge", "Si"], "positions_A": [[0.004, 0.0, 0.683], [1.913, -0.003, 2.058], [1.897, 1.924, 3.397], [0.007, 1.924, 4.779], [0.028, -0.001, 6.129], [1.913, -0.007, 7.528], [1.898, 1.921, 8.876], [0.005, 1.925, 10.267], [0.007, 3.842, 0.688], [1.913, 3.845, 2.058], [1.916, 5.758, 3.423], [0.004, 5.758, 4.786], [0.004, 3.841, 6.149], [1.914, 3.848, 7.529], [1.916, 5.761, 8.902], [0.027, 5.759, 10.289], [3.837, -0.019, 0.709], [5.769, -0.007, 2.053], [5.785, 1.92, 3.401], [3.834, 1.923, 4.78], [3.813, -0.021, 6.154], [5.768, 0.017, 7.506], [5.785, 1.944, 8.895], [3.838, 1.925, 10.269], [3.834, 3.861, 0.714], [5.769, 3.849, 2.053], [5.765, 5.762, 3.428], [3.837, 5.757, 4.787], [3.837, 3.86, 6.175], [5.769, 3.824, 7.508], [5.764, 5.736, 8.924], [3.813, 5.759, 10.292]]}}, "superlattice_before_relaxing": {"cell_A": [[7.682, 0.0, 0.0], [0.0, 7.682, 0.0], [0.0, 0.0, 33.106]], "symbols": ["Si", "Si", "Si", "Si", "Si", "Si", "Si", "Ge", "Si", "Si", "Si", "Si", "Si", "Si", "Ge", "Ge", "Ge", "Si", "Si", "Si", "Ge", "Si", "Ge", "Ge", "Ge", "Ge", "Ge", "Si", "Ge", "Ge", "Si", "Si", "Si", "Si", "Si", "Si", "Si", "Si", "Si", "Si", "Ge", "Si", "Si", "Si", "Ge", "Ge", "Ge", "Si", "Si", "Si", "Si", "Si", "Si", "Si", "Si", "Si", "Si", "Si", "Si", "Si", "Si", "Si", "Si", "Si", "Si", "Si", "Si", "Ge", "Si", "Ge", "Si", "Ge", "Si", "Si", "Si", "Si", "Si", "Si", "Ge", "Si", "Si", "Si", "Si", "Si", "Si", "Si", "Si", "Si", "Si", "Si", "Si", "Ge", "Si", "Si", "Si", "Si"], "positions_A": [[0.009, 0.004, 0.747], [1.897, 7.676, 2.121], [1.91, 1.916, 3.475], [0.004, 1.912, 4.871], [0.007, 7.68, 6.251], [1.895, 0.022, 7.629], [1.903, 1.916, 8.988], [0.039, 1.915, 10.455], [0.029, 3.839, 0.722], [1.897, 3.848, 2.121], [1.906, 5.766, 3.481], [0.036, 5.767, 4.891], [0.026, 3.84, 6.225], [1.894, 3.817, 7.628], [1.93, 5.765, 9.01], [7.665, 5.769, 10.461], [3.835, 7.661, 0.726], [5.787, 0.024, 2.102], [5.772, 1.896, 3.501], [3.838, 1.91, 4.82], [3.834, 0.003, 6.246], [5.786, 7.654, 7.626], [5.778, 1.896, 9.016], [3.804, 1.914, 10.397], [3.811, 3.865, 0.697], [5.786, 3.815, 2.1], [5.775, 5.787, 3.508], [3.806, 5.769, 4.841], [3.811, 3.836, 6.216], [5.786, 3.872, 7.624], [5.753, 5.787, 9.038], [3.857, 5.772, 10.404], [0.009, 0.004, 11.868], [1.897, 7.676, 13.242], [1.91, 1.916, 14.596], [0.004, 1.912, 15.992], [0.029, 3.839, 11.843], [1.897, 3.848, 13.242], [1.906, 5.766, 14.602], [0.036, 5.767, 16.012], [3.835, 7.661, 11.847], [5.787, 0.024, 13.222], [5.772, 1.896, 14.622], [3.838, 1.91, 15.941], [3.811, 3.865, 11.818], [5.786, 3.815, 13.221], [5.775, 5.787, 14.629], [3.806, 5.769, 15.962], [0.004, 0.0, 17.364], [1.913, 7.679, 18.739], [1.897, 1.924, 20.078], [0.007, 1.924, 21.461], [0.028, 7.681, 22.81], [1.913, 7.675, 24.209], [1.898, 1.921, 25.557], [0.005, 1.925, 26.949], [0.007, 3.842, 17.369], [1.913, 3.845, 18.74], [1.916, 5.758, 20.105], [0.004, 5.758, 21.467], [0.004, 3.841, 22.831], [1.914, 3.848, 24.21], [1.916, 5.761, 25.584], [0.027, 5.759, 26.971], [3.837, 7.663, 17.391], [5.769, 7.675, 18.734], [5.785, 1.92, 20.083], [3.834, 1.923, 21.461], [3.813, 7.661, 22.836], [5.768, 0.017, 24.188], [5.785, 1.944, 25.577], [3.838, 1.925, 26.951], [3.834, 3.861, 17.396], [5.769, 3.849, 18.735], [5.765, 5.762, 20.11], [3.837, 5.757, 21.469], [3.837, 3.86, 22.856], [5.769, 3.824, 24.19], [5.764, 5.736, 25.605], [3.813, 5.759, 26.973], [0.004, 0.0, 28.314], [1.913, 7.679, 29.689], [1.897, 1.924, 31.028], [0.007, 1.924, 32.41], [0.007, 3.842, 28.319], [1.913, 3.845, 29.689], [1.916, 5.758, 31.054], [0.004, 5.758, 32.417], [3.837, 7.663, 28.34], [5.769, 7.675, 29.684], [5.785, 1.92, 31.032], [3.834, 1.923, 32.411], [3.834, 3.861, 28.345], [5.769, 3.849, 29.684], [5.765, 5.762, 31.059], [3.837, 5.757, 32.418]]}, "superlattice_after_relaxing": {"cell_A": [[7.682, 0.0, 0.0], [0.0, 7.682, 0.0], [0.0, 0.0, 33.106]], "symbols": ["Si", "Si", "Si", "Si", "Si", "Si", "Si", "Ge", "Si", "Si", "Si", "Si", "Si", "Si", "Ge", "Ge", "Ge", "Si", "Si", "Si", "Ge", "Si", "Ge", "Ge", "Ge", "Ge", "Ge", "Si", "Ge", "Ge", "Si", "Si", "Si", "Si", "Si", "Si", "Si", "Si", "Si", "Si", "Ge", "Si", "Si", "Si", "Ge", "Ge", "Ge", "Si", "Si", "Si", "Si", "Si", "Si", "Si", "Si", "Si", "Si", "Si", "Si", "Si", "Si", "Si", "Si", "Si", "Si", "Si", "Si", "Ge", "Si", "Ge", "Si", "Ge", "Si", "Si", "Si", "Si", "Si", "Si", "Ge", "Si", "Si", "Si", "Si", "Si", "Si", "Si", "Si", "Si", "Si", "Si", "Si", "Ge", "Si", "Si", "Si", "Si"], "positions_A": [[0.001, 0.006, 0.703], [1.885, 7.683, 2.103], [1.902, 1.914, 3.472], [0.003, 1.912, 4.874], [0.007, 7.681, 6.254], [1.895, 0.023, 7.631], [1.902, 1.916, 8.994], [0.04, 1.914, 10.47], [0.03, 3.836, 0.682], [1.884, 3.841, 2.113], [1.897, 5.769, 3.465], [0.039, 5.769, 4.894], [0.028, 3.841, 6.227], [1.894, 3.817, 7.631], [1.929, 5.766, 9.016], [7.665, 5.771, 10.476], [3.842, 7.661, 0.734], [5.798, 0.019, 2.096], [5.779, 1.896, 3.492], [3.838, 1.91, 4.809], [3.833, 0.003, 6.241], [5.786, 7.654, 7.628], [5.778, 1.896, 9.022], [3.801, 1.914, 10.404], [3.811, 3.864, 0.711], [5.799, 3.82, 2.093], [5.783, 5.787, 3.508], [3.802, 5.77, 4.828], [3.809, 3.837, 6.211], [5.786, 3.874, 7.626], [5.753, 5.789, 9.046], [3.856, 5.773, 10.412], [0.011, 0.005, 11.892], [1.903, 7.674, 13.27], [1.919, 1.922, 14.617], [0.005, 1.915, 15.996], [0.029, 3.84, 11.863], [1.903, 3.851, 13.259], [1.916, 5.761, 14.635], [0.024, 5.765, 16.018], [3.831, 7.661, 11.858], [5.779, 0.027, 13.237], [5.761, 1.894, 14.644], [3.835, 1.915, 15.992], [3.81, 3.866, 11.825], [5.779, 3.812, 13.238], [5.765, 5.789, 14.641], [3.816, 5.765, 16.015], [0.009, -0.0, 17.369], [1.918, 7.681, 18.737], [1.898, 1.928, 20.07], [0.008, 1.925, 21.452], [0.029, 7.678, 22.798], [1.914, 7.674, 24.202], [1.898, 1.921, 25.552], [0.005, 1.926, 26.943], [0.0, 3.84, 17.357], [1.919, 3.84, 18.714], [1.923, 5.752, 20.088], [0.004, 5.755, 21.448], [0.004, 3.843, 22.821], [1.914, 3.848, 24.204], [1.918, 5.76, 25.58], [0.029, 5.757, 26.966], [3.832, 7.686, 17.37], [5.764, 7.679, 18.722], [5.785, 1.92, 20.076], [3.834, 1.925, 21.455], [3.813, 7.66, 22.827], [5.769, 0.015, 24.181], [5.785, 1.945, 25.572], [3.838, 1.925, 26.952], [3.841, 3.835, 17.358], [5.764, 3.842, 18.722], [5.759, 5.761, 20.092], [3.838, 5.755, 21.46], [3.838, 3.86, 22.85], [5.769, 3.824, 24.183], [5.764, 5.733, 25.603], [3.812, 5.757, 26.975], [0.002, -0.0, 28.304], [1.907, 7.678, 29.68], [1.889, 1.912, 31.03], [0.006, 1.916, 32.428], [0.011, 3.842, 28.317], [1.908, 3.846, 29.703], [1.907, 5.771, 31.06], [0.004, 5.767, 32.446], [3.84, 7.662, 28.343], [5.776, 7.674, 29.685], [5.795, 1.922, 31.032], [3.837, 1.916, 32.389], [3.832, 3.861, 28.355], [5.775, 3.85, 29.685], [5.776, 5.762, 31.064], [3.839, 5.769, 32.4]]}, "run_times": ["r²SCAN+rVV10 relaxation of a strained layer in VASP, 2 runs (32 atoms): 632 to 1,399 s each on 16 vCPUs (Intel Xeon).", "r²SCAN and HSE06 levels of a strained layer in VASP, 2 runs (32 atoms): 923 to 1,446 s each on 16 vCPUs (AMD EPYC).", "r²SCAN levels of a strained layer, without and with spin–orbit coupling, in VASP, 2 runs (32 atoms): 376 to 461 s each on 16 vCPUs (Intel Xeon).", "r²SCAN relaxation of the superlattice in VASP (96 atoms): 644 s on 60 vCPUs (AMD EPYC)."]}